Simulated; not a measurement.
{"formula": "KSn3Br7", "space_group": "C2/m", "property": "spin–orbit splittings at the band edges", "method": {"name": "r²SCAN with spin–orbit coupling", "program": "dft", "known_error": "In our tests on 11 semiconductors with no atom heavier than tellurium, r²SCAN's split-off energies were typically 5% under the measured ones (in Carrier and Wei, arXiv:cond-mat/0403409), while its gaps are usually too narrow, and its spin splittings have had only one test against measurement (Sakano et al., arXiv:1205.3005)."}, "notes": ["The bands, and so the gap, were made self-consistent with spin–orbit coupling, with no atom moved.", "The crystal has an inversion, which with time reversal keeps every level twofold, so no band's spins are split.", "Coordinates of k are in the reciprocal axes of the conventional cell.", "The remaining notes are on the crystal's structure and ground state.", "The gap of a halide in r²SCAN+rVV10 is typically 25 to 35% too narrow, by our tests."], "values": {"r²SCAN_gap_without_the_coupling_eV": 2.09, "r²SCAN_gap_with_the_coupling_eV": 2.04, "valence_top_at": "near k = (0.01, 0.8, −0.01)", "conduction_bottom_at": "near k = (0, 0.42, 0.5)", "valence_spin_splitting_meV": 0, "valence_spin_splitting_coefficient_α_eV_Å": 0, "conduction_spin_splitting_meV": 0, "conduction_spin_splitting_coefficient_α_eV_Å": 0}, "structure": {"cell": {"a": 9.406, "b": 10.955, "c": 7.152, "beta": 106.96}, "sites": [["K", "2a", 0, 0, 0], ["Sn", "2b", 0, 0.5, 0], ["Sn", "4h", 0, 0.2719, 0.5], ["Br", "2c", 0, 0, 0.5], ["Br", "4i", 0.3392, 0, 0.2957], ["Br", "8j", 0.1783, 0.2941, 0.2172]], "relaxed_in": "r²SCAN+rVV10", "starting_structure": "a calculated one from the Alexandria database"}, "ground_state": {"method": "r²SCAN+rVV10", "program": "dft", "energy_above_hull_meV_per_atom": 68, "magnetic_order": "none"}, "notes_on_the_results": {"notes": ["Without the coupling, neither edge is a threefold level that lies clear of the other bands, so no split-off energy is given."]}, "run_times": {"this_property": ["r²SCAN single point, 2 runs (11 atoms): 23 s (128 k-points) and 28 s (36 k-points) on 4 vCPUs (Intel Xeon).", "r²SCAN single point with band energies (11 atoms, 36 k-points, bands at 74 k-points): 9 s on 16 vCPUs (Intel Xeon).", "r²SCAN single point with band energies, 2 runs (11 atoms, 36 k-points): 14 s (bands at 30 k-points) and 16 s (bands at 44 k-points) on 4 vCPUs (Intel Xeon).", "r²SCAN+SOC single point with band energies (11 atoms, 36 k-points, with a search for the band edges over many further k-points): 15 s on 16 vCPUs (Intel Xeon).", "Together these used 12 vCPU-minutes."]}}